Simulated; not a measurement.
{"series": "Loss of Me from MMe3(OtBu) as a radical, in the gas", "what_changes": "the central atom, M", "about": "These values are gathered from the members' own records, and the series may have further members that aren't given here. A pair of members is compared in the methods that have both. The methods disagree on it if two put it in opposite orders, each by more than any stated margin, and it's otherwise too close to tell if one is within that margin. Signs are counted likewise. A percentage is null where the mean size is within the margin. Agreement between methods doesn't show that they're right.", "quantities": [{"quantity": "the reaction's enthalpy at 298 K, in kJ/mol", "methods_and_checks": ["Single points, in Gaussian bases, on PBE0-D3(BJ) structures, with shared vibrational and spin–orbit terms. CCSD(T) is in a triple-zeta basis, with MP2's correction to quadruple zeta. A member may never have been made. The check that follows covers only the members that are marked as within it. On 36 measured main-group bond enthalpies (nearly all to H, halogens or alkyls, and none of them to Ga or In), ωB97M-V is off by a mean of 10 kJ/mol (3.1%), and passes the marks that were set beforehand."], "members": [{"member": "SiMe3(OtBu)", "note": "It's within the check.", "ωB97M-V": 397.7, "PBE0-D3(BJ)": 372.8, "r²SCAN-D4": 356.5, "ωB97M(2)": 393.8, "CCSD(T)": 386.3}, {"member": "GeMe3(OtBu)", "note": "It's within the check.", "ωB97M-V": 332.3, "PBE0-D3(BJ)": 321.9, "r²SCAN-D4": 303.1, "ωB97M(2)": 338.2, "CCSD(T)": 335.7}, {"member": "SnMe3(OtBu)", "note": "It's within the check.", "ωB97M-V": 289.2, "PBE0-D3(BJ)": 277.6, "r²SCAN-D4": 256.4, "ωB97M(2)": 292.6, "CCSD(T)": 289.4}], "agreement": {"margin": 4.0, "all methods": {"on_each_member's_sign": {"agree": 3, "disagree": 0}, "on_each_pair's_order": {"agree": 3, "disagree": 0}}, "PBE0-D3(BJ) against ωB97M-V": {"on_each_member's_sign": {"agree": 3, "disagree": 0}, "on_each_pair's_order": {"agree": 3, "disagree": 0}, "mean_difference": -15.6, "mean_absolute_difference_as_percent_of_the_mean_size": 4.6, "mean_absolute_difference_in_changes_between_members_as_percent_of_their_mean_size": 13.4}, "r²SCAN-D4 against ωB97M-V": {"on_each_member's_sign": {"agree": 3, "disagree": 0}, "on_each_pair's_order": {"agree": 3, "disagree": 0}, "mean_difference": -34.4, "mean_absolute_difference_as_percent_of_the_mean_size": 10.1, "mean_absolute_difference_in_changes_between_members_as_percent_of_their_mean_size": 11.1}, "ωB97M(2) against ωB97M-V": {"on_each_member's_sign": {"agree": 3, "disagree": 0}, "on_each_pair's_order": {"agree": 3, "disagree": 0}, "mean_difference": 1.8, "mean_absolute_difference_as_percent_of_the_mean_size": 1.3, "mean_absolute_difference_in_changes_between_members_as_percent_of_their_mean_size": 9.0}, "CCSD(T) against ωB97M-V": {"on_each_member's_sign": {"agree": 3, "disagree": 0}, "on_each_pair's_order": {"agree": 3, "disagree": 0}, "mean_difference": -2.6, "mean_absolute_difference_as_percent_of_the_mean_size": 1.5, "mean_absolute_difference_in_changes_between_members_as_percent_of_their_mean_size": 13.6}}}, {"quantity": "the length of the bond that breaks, in Å", "methods_and_checks": ["Relaxed in PBE0-D3(BJ), in the DFT code. On 33 measured gas-phase bond lengths, PBE0-D3(BJ) is off by a mean of 0.009 Å (0.5%), and passes the marks that were set beforehand."], "members": [{"member": "SiMe3(OtBu)", "PBE0-D3(BJ)": 1.873}, {"member": "GeMe3(OtBu)", "PBE0-D3(BJ)": 1.95}, {"member": "SnMe3(OtBu)", "PBE0-D3(BJ)": 2.145}]}]}